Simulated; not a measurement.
{"formula": "Ta5Te2", "space_group": "I4/mmm", "property": "one free layer's structure and bands, and the energy to peel it off the crystal", "method": {"name": "r²SCAN+rVV10", "program": "dft", "known_error": "In our tests its exfoliation energies lay within the wide scatter of measurements for three crystals and 35% under the one measurement for a fourth, and of gapless layers only graphene has been compared, whose work function it put 0.3 eV too low."}, "notes": ["The layer's values leave out spin–orbit coupling.", "The shortest contact between the crystal's layers is Te–Te.", "The layer was relaxed with about 14 Å of vacuum between its images, keeping its symmetry, and wasn't tested for distortions or unstable vibrations. Its cell is converged to about 0.3% by its stress, with any steps made between relaxations in fixed cells.", "The space group and the ground state are the bulk crystal's, as are the sizes of the errors in the later notes, though their warnings about the method hold for the layer too."], "values": {"exfoliation_energy_meV_per_Å2": 33.0, "exfoliation_energy_meV_per_atom": 56, "layer_band_gap_eV": 0.0, "layer_states_at_fermi_level_per_eV_per_atom": 0.57, "layer_work_function_eV": 3.84, "layer_magnetic_order": "none", "layer_thickness_between_outermost_nuclei_Å": 9.21, "layer_strain_when_freed_percent": 0.3, "layer_spacing_in_the_crystal_Å": 12.54, "shortest_contact_between_layers_Å": 4.08}, "structure": {"free_layer": {"layer_group_in_its_standard_setting": "p4/mmm", "cell": {"a": 3.444, "b": 3.444, "gamma": 90.0}, "columns": ["element", "x", "y", "height_Å"], "atoms": [["Ta", 0.0, 0.0, -3.075], ["Ta", 0.5, 0.5, -1.559], ["Ta", 0.0, 0.0, 0.0], ["Ta", 0.5, 0.5, 1.559], ["Ta", 0.0, 0.0, 3.075], ["Te", 0.5, 0.5, -4.606], ["Te", 0.5, 0.5, 4.606]], "relaxed_in": "r²SCAN+rVV10"}, "bulk_crystal": {"cell": {"a": 3.435, "c": 25.083}, "sites": [["Ta", "2a", 0, 0, 0], ["Ta", "4e", 0, 0, 0.1227], ["Ta", "4e", 0, 0, 0.4377], ["Te", "4e", 0, 0, 0.3154]], "relaxed_in": "r²SCAN+rVV10", "starting_structure": "a guess, made by putting other elements into another crystal's structure, and relaxing or resizing it with learned potentials"}}, "ground_state": {"method": "r²SCAN+rVV10", "program": "dft", "energy_above_hull_meV_per_atom": 0, "magnetic_order": "none"}, "run_times": {"this_property": ["r²SCAN+rVV10 single point, 2 runs (7 atoms, 1,536 k-points): 16 to 33 s each on 16 vCPUs (AMD EPYC).", "r²SCAN+rVV10 single point, 4 runs (7 atoms, 256 k-points, cell with vacuum): from 14 s to 49 s (spin-polarised) on 4 vCPUs, summing to 2.1 min.", "r²SCAN+rVV10 relaxation in a fixed cell, 3 runs (7 atoms, 256 k-points, cell with vacuum, 4 steps): 9 to 10 s each on 16 vCPUs (AMD EPYC), summing to 29 s.", "r²SCAN+rVV10 single point with band energies (7 atoms, 256 k-points, bands at 100 k-points, cell with vacuum): 11 s on 16 vCPUs (AMD EPYC).", "Together these used 32 vCPU-minutes."]}}